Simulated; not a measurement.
{"formula": "SrMnO2I", "space_group": "Cmcm", "property": "phonon spectrum", "method": {"name": "harmonic phonons by finite displacements in r²SCAN+U", "program": "The DFT code for the forces and phonopy 4.13 for the interpolation, with our own scripts for the force constants and sums", "known_error": "In our tests of r²SCAN on magnetic insulators, mostly with a U, the highest optical frequency at Γ, without any longitudinal shift, was typically 1% from the measured one and at worst 35% (17 crystals), and the entropy, which lacks the spins' part, up to 22% too low (4)."}, "notes": ["The force constants are from frozen waves at 8 distinct wavevectors, on a superlattice that is at least 11 Å across.", "Its magnetic state has less symmetry than its space group, as has any distortion that comes with it, which can split modes, and where it makes two kinds of one named point, the softer is listed.", "The LO–TO splitting is from Born charges and ε∞ found by perturbation theory with PBEsol+U, on the crystal as relaxed in PBEsol+U, with a U of 3.9 eV on Mn, so the longitudinal modes and the highest frequency are less sure than the rest.", "The optical frequencies at Γ are without the shift of the longitudinal modes.", "The sums over the modes are given whether or not the crystal survives to each temperature, and leave out anharmonicity, thermal expansion and the spins' part.", "An instability between the calculated wavevectors could be missed, as could a weak one to a uniform strain.", "The Debye temperature is that of a Debye spectrum with the same mean frequency, and can lie far from the usual one, which rests on the sound waves.", "The dispersion's lines are in the reciprocal axes of the conventional cell, and run from Γ up to the wave that doubles the primitive cell. A point with * is interpolated, which is least sure for the lowest branches, and can make a real mode imaginary. At ζ = 0 the longitudinal modes have their shift for that direction. The moments make some equivalent directions unlike. Each line is only one of those, and its indices don't say which.", "Wavevectors q are in the reciprocal axes of the conventional cell. After ≡ comes the shortest equivalent one.", "The values leave out spin–orbit coupling.", "The remaining notes are on the crystal's structure and ground state.", "In our tests on oxides, the gap in r²SCAN with a U missed measured ones by 0.5 eV on average, and was about as often too wide as too narrow.", "With spin–orbit coupling a gap in r²SCAN+U is usually too narrow, so it needn't be nearer the real one than the gap without.", "r²SCAN+U can choose the wrong magnetic order, or give one to a crystal that really has none."], "values": {"has_imaginary_modes": false, "highest_frequency_cm-1": 679, "optical_frequencies_at_gamma_cm-1": [64, 67, 68, 84, 87, 89, 119, 129, 130, 135, 138, 150, 201, 216, 237, 237, 278, 328, 365, 466, 478, 520, 546, 595, 623, 624, 635], "highest_longitudinal_frequency_at_gamma_cm-1": 670, "frequencies_at_zone_boundary_cm-1": {"q = (1, 0, 0) ≡ (0, 1, 0)": [35, 36, 48, 50, 61, 74, 80, 88, 94, 116, 129, 132, 132, 142, 155, 200, 219, 235, 236, 278, 365, 394, 466, 477, 520, 546, 596, 622, 627, 634], "q = (1, 0, 1/2) ≡ (0, 1, 1/2)": [46, 46, 71, 71, 78, 78, 87, 87, 110, 110, 123, 123, 139, 139, 201, 201, 236, 236, 276, 276, 310, 310, 514, 514, 551, 551, 592, 592, 655, 655], "q = (1/2, 1/2, 1/2)": [46, 46, 67, 67, 79, 79, 82, 82, 104, 104, 126, 126, 156, 156, 205, 205, 247, 247, 275, 275, 293, 293, 517, 517, 568, 568, 587, 587, 637, 637], "q = (1/2, 1/2, 0)": [57, 61, 66, 68, 69, 73, 75, 77, 97, 104, 114, 130, 135, 157, 177, 186, 235, 238, 248, 289, 324, 361, 479, 487, 518, 556, 576, 618, 626, 678], "q = (0, 0, 1/2)": [59, 59, 72, 72, 78, 78, 82, 82, 108, 108, 122, 122, 138, 138, 201, 201, 235, 235, 271, 271, 301, 301, 514, 514, 551, 551, 592, 592, 670, 670]}, "dispersion_cm-1": {"(ζ, 0, 0)": {"ζ = 0": [0, 0, 0, 64, 67, 74, 84, 87, 89, 119, 129, 130, 135, 138, 150, 216, 237, 237, 242, 278, 328, 365, 466, 478, 520, 546, 595, 624, 635, 670], "ζ = 1/2*": [55, 64, 64, 69, 72, 73, 73, 77, 96, 104, 114, 130, 135, 156, 177, 188, 235, 238, 246, 288, 325, 361, 479, 487, 518, 556, 576, 618, 626, 678], "ζ = 1": [35, 36, 48, 50, 61, 74, 80, 88, 94, 116, 129, 132, 132, 142, 155, 200, 219, 235, 236, 278, 365, 394, 466, 477, 520, 546, 596, 622, 627, 634]}, "(0, ζ, 0)": {"ζ = 0": [0, 0, 0, 64, 67, 68, 84, 87, 107, 119, 129, 130, 138, 141, 150, 201, 216, 237, 237, 278, 365, 390, 466, 478, 520, 546, 595, 623, 624, 637], "ζ = 1/2*": [21, 22, 37, 58, 60, 69, 86, 91, 99, 118, 129, 131, 135, 140, 153, 200, 217, 236, 237, 278, 365, 392, 466, 477, 520, 546, 596, 623, 625, 636], "ζ = 1": [35, 36, 48, 50, 61, 74, 80, 88, 94, 116, 129, 132, 132, 142, 155, 200, 219, 235, 236, 278, 365, 394, 466, 477, 520, 546, 596, 622, 627, 634]}, "(0, 0, ζ)": {"ζ = 0": [0, 0, 0, 67, 67, 68, 84, 87, 89, 129, 130, 131, 135, 138, 150, 201, 216, 237, 239, 278, 328, 365, 466, 478, 546, 595, 623, 624, 635, 639], "ζ = 1/4*": [28, 42, 54, 68, 77, 80, 84, 89, 108, 116, 127, 127, 135, 144, 174, 197, 215, 236, 255, 262, 316, 348, 489, 493, 538, 584, 602, 613, 654, 658], "ζ = 1/2": [59, 59, 72, 72, 78, 78, 82, 82, 108, 108, 122, 122, 138, 138, 201, 201, 235, 235, 271, 271, 301, 301, 514, 514, 551, 551, 592, 592, 670, 670]}}, "density_of_states": {"bin_width_cm-1": 40, "percent_of_modes": [1, 18, 16, 13, 3, 8, 6, 4, 3, 1, 0, 1, 5, 5, 6, 5, 4]}, "mean_frequency_cm-1": 264, "mean_frequency_by_element_cm-1": {"Sr": 126, "Mn": 269, "O": 426, "I": 72}, "debye_temperature_of_the_mean_frequency_K": 506, "widest_gap_cm-1": 72, "branch_groups": [{"branches": 22, "range_cm-1": [0, 394], "kinetic_energy_percent": {"I": 27, "Sr": 27, "O": 24, "Mn": 22}}, {"branches": 8, "range_cm-1": [466, 679], "kinetic_energy_percent": {"O": 85, "Mn": 15}}], "zero_point_energy_meV_per_atom": 49.1, "vibrational_free_energy_meV_per_atom": {"50 K": 48, "100 K": 44, "200 K": 27, "298 K": 1, "600 K": -118, "1000 K": -334}, "vibrational_entropy_J_per_K_mol_atoms": {"50 K": 4.2, "100 K": 11.0, "200 K": 21.7, "298 K": 29.5, "600 K": 45.3, "1000 K": 57.6}, "isochoric_heat_capacity_J_per_K_mol_atoms": {"50 K": 7.1, "100 K": 12.6, "200 K": 18.1, "298 K": 20.9, "600 K": 23.7, "1000 K": 24.5}, "isochoric_specific_heat_at_298_K_J_per_g_K": 0.347, "mean_on_site_force_constant_N_per_m": {"Sr": 94, "Mn": 341, "O": 201, "I": 42}, "rms_displacement_along_one_axis_at_298_K_Å": {"Sr": 0.098, "Mn": 0.096, "O": 0.1, "I": 0.122}, "rms_displacement_along_one_axis_at_0_K_Å": {"Sr": 0.042, "Mn": 0.044, "O": 0.058, "I": 0.045}, "rms_displacement_by_axis_at_298_K_Å": {"Sr": {"a": 0.088, "b": 0.111, "c": 0.094}, "Mn": {"a": 0.075, "b": 0.132, "c": 0.069}, "O": {"a": 0.08, "b": 0.133, "c": 0.078}, "I": {"a": 0.118, "b": 0.127, "c": 0.12}}}, "structure": {"cell": {"a": 5.884, "b": 13.241, "c": 5.535}, "sites": [["Sr", "4c", 0, 0.1024, 0.25], ["Mn", "4c", 0, 0.4927, 0.25], ["O", "8e", 0.28, 0, 0], ["I", "4c", 0, 0.7433, 0.25]], "relaxed_in": "r²SCAN+U (U = 1.7 eV on Mn)", "starting_structure": "a calculated one from the Alexandria database"}, "ground_state": {"method": "r²SCAN+U", "program": "dft", "energy_above_hull_meV_per_atom": 0, "magnetic_order": "antiferromagnetic"}, "notes_on_the_results": {"notes": ["The zone's boundary is listed only where a wave doubles the cell. The softest mode there has 36% of its kinetic energy on Sr, 35% on Mn and 20% on O, and moves the atoms mostly along c.", "The forces are those of its calculated antiferromagnetic order at 0 K."]}, "run_times": {"this_property": ["r²SCAN+U single point, 78 runs (spin-polarised): from 11 s (20 atoms, 48 k-points) to 97 s (40 atoms, 24 k-points) on 16 vCPUs, summing to 47 min.", "PBEsol+U single point, 4 runs (20 atoms, spin-polarised): from 10 s (12 k-points, light settings) to 46 s (24 k-points) on 4 vCPUs (Intel Xeon), summing to 89 s.", "PBEsol+U single point (20 atoms, 96 k-points, spin-polarised): 15 s on 16 vCPUs (AMD EPYC).", "PBEsol+U search for the lowest filling of the orbitals, 2 runs (20 atoms, 9 k-points, spin-polarised, light settings): 13 to 28 s each on 4 vCPUs (Intel Xeon).", "PBEsol+U relaxation (20 atoms, 24 k-points, spin-polarised, 5 steps): 7 s on 16 vCPUs (AMD EPYC).", "PBEsol+U single point with band energies, 6 runs (20 atoms, 96 k-points, spin-polarised): from 14 s (bands at 38 k-points) to 33 s (bands at 31 k-points) on 16 vCPUs, summing to 2.5 min.", "PBEsol+U DFPT permittivity and Born charges with their ground state (20 atoms, 36 k-points, further k-points of its own for the field's response, spin-polarised): 47 s on 16 vCPUs (AMD EPYC).", "phonopy, phonon spectrum and thermal properties from given force constants (10 atoms): 2 s on 4 vCPUs (AMD EPYC).", "phonopy, phonon density of states from given force constants (10 atoms): 2 s on 4 vCPUs (AMD EPYC).", "phonopy, phonon dispersion from given force constants (10 atoms): 2 s on 4 vCPUs (AMD EPYC).", "Together these used 14 vCPU-hours."]}}